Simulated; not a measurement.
{"formula": "RaCeN2", "space_group": "P6_3/mmc", "property": "spin–orbit splittings at the band edges", "method": {"name": "r²SCAN with spin–orbit coupling", "program": "dft", "known_error": "In our tests on 11 semiconductors with no atom heavier than tellurium, r²SCAN's split-off energies were typically 5% under the measured ones (in Carrier and Wei, arXiv:cond-mat/0403409), while its gaps are usually too narrow, and its spin splittings have had only one test against measurement (Sakano et al., arXiv:1205.3005)."}, "notes": ["The bands, and so the gap, were made self-consistent with spin–orbit coupling, with no atom moved.", "The crystal has an inversion, which with time reversal keeps every level twofold, so no band's spins are split.", "The remaining notes are on the crystal's structure and ground state.", "Nearly all the compounds of Ra from which the hull is built are copies of like elements' compounds, so a missing competing phase is likelier than usual."], "structure": {"cell": {"a": 3.712, "c": 12.921}, "sites": [["Ra", "2c", "1/3", "2/3", 0.25], ["Ce", "2a", 0, 0, 0], ["N", "4f", "1/3", "2/3", 0.5934]], "relaxed_in": "r²SCAN", "starting_structure": "a calculated one, made by putting other elements into a structure from the Materials Project or the Crystallography Open Database, with its cell estimated from like compounds, by learned potentials and a fit to DFT's volumes"}, "values": {"r²SCAN_gap_without_the_coupling_eV": 0.99, "r²SCAN_gap_with_the_coupling_eV": 1.02, "valence_top_at": "K", "conduction_bottom_at": "M", "valence_spin_splitting_meV": 0, "valence_spin_splitting_coefficient_α_eV_Å": 0, "conduction_spin_splitting_meV": 0, "conduction_spin_splitting_coefficient_α_eV_Å": 0}, "ground_state": {"method": "r²SCAN", "program": "dft", "energy_above_hull_meV_per_atom": 0, "magnetic_order": "none"}, "notes_on_the_results": {"notes": ["Without the coupling, neither edge is a threefold level that lies clear of the other bands, so no split-off energy is given.", "The remaining notes are on the crystal's structure and ground state.", "At its size, the gap in r²SCAN is typically 20 to 40% too narrow, by our tests, and can be under half the real one."]}, "run_times": {"this_property": ["r²SCAN+SOC single point with band energies (8 atoms, 72 k-points, with a search for the band edges over many further k-points): 57 s on 16 vCPUs (Intel Xeon)."]}}